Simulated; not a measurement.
{"formula": "CoP2O7", "space_group": "P2_1", "property": "electronic permittivity and Born charges", "method": {"name": "HSE06 perturbation theory, with the ions held, on the structure from r²SCAN+U (U = 2.3 eV on Co), in its magnetic order", "program": "dft", "known_error": "In our tests of HSE06 on 15 magnetic insulators, beside four in which it gave no value or didn't finish, the electronic permittivity was typically 6% from the measured one, and no crystal's mean error was much over 10%, except in two compounds of Eu, whose values were 20 and 51% too high."}, "notes": ["The indices and the reflectance, at normal incidence, hold well below the gap and above the vibrations, and the polarisability is by Clausius and Mossotti's relation. A single permittivity is a mean over directions, and the single index and the reflectance follow from the mean electronic permittivity. The principal indices are listed lowest first, and the birefringence is their spread.", "Tensors have x along a and y in the plane of a and b, and a Born tensor is that of the atom at its site's listed position, with a row for each direction of the field. An element's sites are numbered in the structure's order.", "The structure's stability wasn't tested in HSE06.", "The remaining notes are on the crystal's structure and ground state.", "In our tests on oxides, the gap in r²SCAN with a U missed measured ones by 0.5 eV on average, and was about as often too wide as too narrow.", "r²SCAN+U can choose the wrong magnetic order, or give one to a crystal that really has none."], "caution": "Some of these results are doubtful; see the notes after them.", "structure": {"cell": {"a": 4.92, "b": 8.197, "c": 6.795, "beta": 105.22}, "sites": [["Co", "2a", 0.2171, 0, 0.2252], ["P", "2a", 0.25, 0.7365, 0.6111], ["P", "2a", 0.3701, 0.3145, 0.9999], ["O", "2a", 0.0117, 0.67, 0.6921], ["O", "2a", 0.1309, 0.4367, 0.9707], ["O", "2a", 0.139, 0.837, 0.4238], ["O", "2a", 0.282, 0.139, 0.0019], ["O", "2a", 0.43, 0.8578, 0.7802], ["O", "2a", 0.4394, 0.5947, 0.5845], ["O", "2a", 0.4676, 0.8396, 0.1605]], "relaxed_in": "r²SCAN+U (U = 2.3 eV on Co)", "starting_structure": "a calculated one from the Alexandria database"}, "values": {"electronic_permittivity": 5.89, "refractive_index": 2.43, "principal_refractive_indices": [2.112, 2.414, 2.716], "birefringence": 0.603, "reflectance_below_the_gap": 0.173, "electronic_polarisability_Å3_per_formula_unit": 19.6, "electronic_permittivity_tensor": [[5.46, 0, -0.61], [0, 7.38, 0], [-0.61, 0, 4.83]], "born_charges_e": [{"site": "Co", "mean": 3.47, "tensor": [[6.96, -0.38, 0.81], [2.08, 1.3, -6.02], [-1.58, -4.49, 2.14]]}, {"site": "P1", "mean": 2.51, "tensor": [[-0.28, 1.44, 1.04], [1.98, 5.16, 1.83], [1.26, -0.23, 2.65]]}, {"site": "P2", "mean": 3.41, "tensor": [[1.49, 0.44, 0.63], [-0.17, 4.65, -4.36], [1.55, -1.94, 4.09]]}, {"site": "O1", "mean": -0.73, "tensor": [[-1.23, -0.6, -0.01], [0.27, -0.87, -1.11], [-0.79, -0.78, -0.08]]}, {"site": "O2", "mean": -1.3, "tensor": [[-1.86, 0.15, -0.57], [-0.28, -0.93, 0.21], [-0.26, 0.29, -1.1]]}, {"site": "O3", "mean": -1.73, "tensor": [[-0.41, -0.36, -0.03], [-0.93, -2.48, 1.65], [0.22, 1.82, -2.31]]}, {"site": "O4", "mean": -1.96, "tensor": [[-0.97, -0.69, 0.18], [-0.83, -3.16, 2.01], [0.33, 2.03, -1.74]]}, {"site": "O5", "mean": -1.77, "tensor": [[-0.9, -0.33, -1.0], [-1.16, -1.98, -3.01], [-0.81, -0.28, -2.42]]}, {"site": "O6", "mean": -0.67, "tensor": [[-1.15, -0.6, -0.9], [-0.84, -0.65, -1.06], [0.54, -0.48, -0.21]]}, {"site": "O7", "mean": -1.23, "tensor": [[-1.65, 0.29, -0.13], [-0.85, -1.03, -0.46], [-0.45, 0.23, -1.01]]}]}, "ground_state": {"method": "r²SCAN+U", "program": "dft", "energy_above_hull_meV_per_atom": 130, "magnetic_order": "antiferromagnetic", "kind_of_order_is_decided_in_this_method": false}, "notes_on_the_results": {"notes": ["Where the gap without exact exchange is narrow or closed, as it is here, HSE06's electronic permittivity can be far off.", "The remaining notes are on the crystal's structure and ground state.", "Another structure of this formula, one from the Materials Project in space group P-1, lies 8 meV per atom below the crystal.", "Against the structure on which the magnetic orders were first compared, the lowest one's relaxation strains the crystal by up to 1.4% and shifts atoms by up to 0.07 Å."]}, "run_times": {"this_property": ["HSE06 single point (20 atoms, 36 k-points, spin-polarised): 39 min on 16 vCPUs (AMD EPYC).", "HSE06 DFPT permittivity and Born charges with their ground state (20 atoms, 36 k-points, further k-points of its own for the field's response, spin-polarised): 27 min on 32 vCPUs (Intel Xeon).", "Together these used 25 vCPU-hours."]}}